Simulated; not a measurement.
{"formula": "Ba2MgPt4Ge3", "space_group": "P-4m2", "property": "plasma frequency and Fermi velocity", "method": {"name": "r²SCAN", "program": "The DFT code and BoltzTraP2 26.3.1", "known_error": "In our tests on 28 metals, its plasma frequencies missed the measured ones by 13% in the median and were mostly too high, most of all in the magnets Fe and FeSn, at 1.7 and 2.6 times the measured."}, "notes": ["BoltzTraP2 interpolated the bands from 252 irreducible k-points. The sums over the Fermi surface are at 300 K, without spin–orbit coupling. The plasma frequency is Drude's, unscreened. All electrons are taken to have one mean free path λ, which isn't calculated. Correlations that make electrons heavier are left out."], "structure": {"cell": {"a": 4.494, "c": 10.479}, "sites": [["Ba", "2g", 0, 0.5, 0.2522], ["Mg", "1a", 0, 0, 0], ["Pt", "1c", 0.5, 0.5, 0.5], ["Pt", "1d", 0, 0, 0.5], ["Pt", "2g", 0, 0.5, 0.8682], ["Ge", "1b", 0.5, 0.5, 0], ["Ge", "2g", 0, 0.5, 0.6187]], "relaxed_in": "r²SCAN", "starting_structure": "a calculated one from the Alexandria database"}, "values": {"plasma_frequency_eV": 4.04, "rms_fermi_velocity_1e5_m_per_s": 4.68, "resistivity_times_mean_free_path_1e-16_ohm_m2": 15.6, "lowest_plasma_frequency_eV": 3.31, "highest_plasma_frequency_eV": 4.36, "resistivity_times_mean_free_path_along_best_axis_1e-16_ohm_m2": 13.6, "resistivity_times_mean_free_path_along_worst_axis_1e-16_ohm_m2": 22.4}, "ground_state": {"method": "r²SCAN", "program": "dft", "energy_above_hull_meV_per_atom": 97, "magnetic_order": "none"}, "notes_on_the_results": {"notes": ["The plasma frequency is 4.36 eV in the ab plane and 3.31 along c, with a root mean square of 4.04. On their own k-mesh, these sums have 0.60 states per eV and atom at the Fermi level.", "The resistivity times λ is 13.6 × 10⁻¹⁶ Ω m² in the ab plane and 22.4 along c, with a harmonic mean of 15.6."]}, "run_times": {"this_property": ["r²SCAN single point with band energies (10 atoms, 216 k-points, bands at 50 k-points): 37 s on 4 vCPUs (Intel Xeon).", "r²SCAN single point with band energies, 4 runs (10 atoms, 216 k-points): from 12 s (bands at 105 k-points) to 38 s (bands at 320 k-points) on 16 vCPUs (AMD EPYC), summing to 1.8 min.", "BoltzTraP2, band interpolation and Boltzmann transport, 3 runs (10 atoms, 7 bands): from 3 s (50 irreducible k-points) to 4 s (105 irreducible k-points) on 4 vCPUs (AMD EPYC), summing to 10 s.", "Together these used 31 vCPU-minutes."]}}